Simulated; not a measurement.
{"formula": "La5CuS8", "space_group": "I-4", "property": "spin–orbit splittings at the band edges", "method": {"name": "r²SCAN with spin–orbit coupling", "program": "dft", "known_error": "In our tests on 11 semiconductors with no atom heavier than tellurium, r²SCAN's split-off energies were typically 5% under the measured ones (in Carrier and Wei, arXiv:cond-mat/0403409), while its gaps are usually too narrow, and its spin splittings have had only one test against measurement (Sakano et al., arXiv:1205.3005)."}, "notes": ["The bands, and so the gap, were made self-consistent with spin–orbit coupling, with no atom moved.", "Coordinates of k are in the reciprocal axes of the conventional cell.", "The remaining notes are on the crystal's structure and ground state.", "r²SCAN puts Cu's and Ag's filled d levels too high, so such a compound's gap is typically 0.6 to 1.1 eV too narrow, and can close."], "values": {"r²SCAN_gap_without_the_coupling_eV": 1.14, "r²SCAN_gap_with_the_coupling_eV": 1.13, "valence_top_at": "near k = (0.5, 0.5, 0.08)", "conduction_bottom_at": "Γ", "valence_spin_splitting_meV": 1, "valence_spin_splitting_coefficient_α_eV_Å": "under 0.05", "conduction_spin_splitting_meV": 0, "conduction_spin_splitting_coefficient_α_eV_Å": "under 0.05"}, "structure": {"cell": {"a": 8.612, "c": 8.863}, "sites": [["La", "2a", 0, 0, 0], ["La", "8g", 0.1329, 0.2497, 0.6167], ["Cu", "2c", 0, 0.5, 0.25], ["S", "8g", 0.062, 0.1955, 0.2934], ["S", "8g", 0.0787, 0.3163, 0.9295]], "relaxed_in": "r²SCAN", "starting_structure": "a calculated one from the Alexandria database"}, "ground_state": {"method": "r²SCAN", "program": "dft", "energy_above_hull_meV_per_atom": 103, "magnetic_order": "none"}, "notes_on_the_results": {"notes": ["Without the coupling, neither edge is a threefold level that lies clear of the other bands, so no split-off energy is given.", "Spins at the valence edge: the band's two branches lie 1.1 meV apart. The edge lies 0.059 Å⁻¹ from the zone-boundary point k = (0.5, 0.5, 0), where time reversal makes them meet, and under 1 meV higher than the band there. Near that point they have no splitting that is linear in k, or one with a coefficient under 0.05 eV Å. The fit gives about 0.028, which is too small to be resolved here.", "Spins at the conduction edge: the band's two branches lie within 1 meV of each other. Near Γ they have no splitting that is linear in k, or one with a coefficient under 0.05 eV Å. The fit gives about 0.008, which is too small to be resolved here."]}, "run_times": {"this_property": ["r²SCAN+SOC single point with band energies (14 atoms, 3×3×3 k-mesh, with a search for the band edges over many further k-points): 49 s on 16 vCPUs (AMD EPYC)."]}}